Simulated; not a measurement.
{"formula": "RbY(SeO3)2", "space_group": "Pnma", "property": "relaxed structure and formation energy", "method": {"name": "r²SCAN", "program": "dft", "known_error": "On oxides and halides in our tests, it missed measured formation enthalpies by 0.07 eV per atom and volumes by 1% on average. Its competing phases and elements may have used any of our builds. Put on one zero, their energies agreed within 0.13 meV per atom in nine of ten, but about one magnetic run in fifty ended in another state."}, "notes": ["A learned potential took the relaxation's first steps, and DFT finished it. No distortion of lower symmetry was looked for, except any that an order of spins or orbitals brings, so the crystal may be unstable against one.", "The hull is built from a list of measured and predicted phases of these elements, in the same method. Most of those were relaxed by a learned potential and then loosely by DFT, which in a few left the potential's cell as it was.", "In our tests the cohesive energies of 22 transition metals missed by 0.4 eV per atom on average, and a compound carries its elements' errors in proportion.", "A label such as Se1 counts that element's sites, in the structure's order.", "The formation energy is relative to bcc Rb, hcp Y (ferromagnetic in r²SCAN, unlike the real metal; the moments lower that metal by about 40 meV per Y atom), trigonal Se and O₂ molecules.", "Our list of phases has no other structure of this formula, so none was compared.", "The gap in r²SCAN is typically 20 to 30% too narrow, by our tests."], "structure": {"cell": {"a": 13.838, "b": 5.78, "c": 8.812}, "sites": [["Rb", "4c", 0.1265, 0.25, 0.009], ["Y", "4c", 0.399, 0.25, 0.1904], ["Se", "4c", 0.2028, 0.25, 0.4824], ["Se", "4c", 0.4379, 0.25, 0.7856], ["O", "4c", 0.3191, 0.25, 0.4172], ["O", "4c", 0.4749, 0.25, 0.9677], ["O", "8d", -0.0001, 0.5216, 0.2122], ["O", "8d", 0.205, 0.0211, 0.6029]], "relaxed_in": "r²SCAN", "before_relaxation": {"source": "a measured one from the Crystallography Open Database", "space_group": "Pnma", "cell": {"a": 13.759, "b": 5.746, "c": 8.769}, "sites": [["Rb", "4c", 0.127, 0.25, 0.0082], ["Y", "4c", 0.3992, 0.25, 0.1894], ["Se", "4c", 0.2026, 0.25, 0.4822], ["Se", "4c", 0.4375, 0.25, 0.7843], ["O", "4c", 0.3188, 0.25, 0.4156], ["O", "4c", 0.4745, 0.25, 0.9665], ["O", "8d", 0.0003, 0.5214, 0.2122], ["O", "8d", 0.2046, 0.022, 0.6027]]}}, "values": {"formation_energy_eV_per_atom": -1.936, "energy_above_hull_meV_per_atom": 0, "cohesive_energy_eV_per_atom": 4.63, "band_gap_eV": 4.77, "gap_is_direct": false, "least_direct_gap_eV": 4.81, "density_g_per_cm3": 4.04, "volume_Å3_per_atom": 17.62, "magnetic_order": "none", "dimensions_of_bonding": 3, "is_polar": false, "nearest_neighbours_Å": {"Se–O": 1.68, "Y–O": 2.23, "Rb–O": 2.93}, "neighbours": {"Rb": "8 O (4 at 2.93, 2 at 2.96 and 2 at 3.09 Å)", "Y": "6 O at 2.23 to 2.28 Å [YO₆ octahedron]", "Se1 and Se2": "3 O at 1.68 to 1.71 Å [SeO₃ trigonal pyramid]", "O1 and O3": "1 Se at 1.70 to 1.71 Å, 1 Y at 2.27 to 2.28 Å and 2 Rb at 2.93 to 3.09 Å", "O2": "1 Se at 1.68 Å and 1 Y at 2.23 Å", "O4": "1 Se at 1.70 Å, 1 Y at 2.26 Å and 1 Rb at 2.93 Å"}, "lowest_mixture_of_other_formulas": [{"formula": "Y2(SeO3)3", "space_group": "P-1", "share_of_atoms": 0.7, "formation_energy_eV_per_atom": -2.039, "structure_is_by_analogy": true}, {"formula": "Rb2SeO3", "space_group": "C2/m", "share_of_atoms": 0.3, "formation_energy_eV_per_atom": -1.58, "structure_is_by_analogy": true}], "energy_above_that_mixture_meV_per_atom": -35}, "measured": ["Measured at 298 K: a = 13.759 Å, b = 5.746 Å and c = 8.769 Å (Bang et al., Inorganic Chemistry, 2014; COD 4338194). The relaxed volume is 1.7% larger. In the measured cell, the relaxed fractional coordinates put every atom within 0.02 Å of its measured place.", "Measured: volume 17.33 Å³/atom (298 K, diffraction)."], "notes_on_the_results": {"notes": ["Through its 6 O, Y shares corners with 6 Se. Through its 3 O, each Se shares corners with 3 Y. That count leaves out Rb.", "The relaxed crystal is itself among the listed phases, one from the Materials Project, and the Materials Project or the COD lists a sample in its space group.", "No moments survive from a start with parallel spins.", "The band gap is indirect, from Γ to a point near k = (0, 0.1, 0.4). The least direct gap lies at Γ. Here k is in the reciprocal axes of the conventional cell."]}, "run_times": {"relaxation_and_ground_state": ["The learned potential PET-MAD, first guess at the structure, which DFT may not use (40 atoms): 14 s on 4 vCPUs (Intel Xeon).", "r²SCAN single point, 2 runs (40 atoms): 49 s (12 k-points, spin-polarised) and 67 s (60 k-points) on 4 vCPUs (Intel Xeon).", "r²SCAN relaxation (40 atoms, 12 k-points, 5 steps): 31 s on 4 vCPUs (AMD EPYC 9R45).", "r²SCAN single point with band energies, 2 runs (40 atoms, 12 k-points): 63 s (bands at 25 k-points) and 2.4 min (bands at 81 k-points) on 4 vCPUs (Intel Xeon).", "Together these used 25 vCPU-minutes."]}}